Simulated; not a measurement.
{"formula": "UMoO6", "space_group": "P2_1/c", "property": "electric field gradients and quadrupole couplings", "method": {"name": "r²SCAN", "program": "dft", "known_error": "In our tests on 74 crystals, 83 quadrupole couplings of various elements lay typically 10% from the measured ones, and within 25% four times in five, though small ones can be far off."}, "notes": ["The gradients are for atoms at rest. Vzz is the tensor's principal value of largest size. A coupling is the size of eQVzz/h, for the isotope's tabulated quadrupole moment Q (Stone, IAEA, INDC(NDS)-0833, 2021). A site's number counts its element's sites in the structure's order. The gradients are calculated with harder PAW data than usual, which can change the gradients at elements other than U by about a tenth.", "Spin–orbit coupling is left out, which can move the gradients at and beside U. In our tests it moved some heavy elements' by next to nothing, and Bi's in Bi₂Se₃ by over half.", "The remaining notes are on the crystal's structure and ground state.", "Where empty 5f levels set the gap, that in r²SCAN can be far narrower than a hybrid functional's, and we haven't tested it against measurement.", "With spin–orbit coupling a gap in r²SCAN is usually too narrow, so it needn't be nearer the real one than the gap without."], "values": {"sites": {"U": {"Vzz_1e21_V_per_m2": 88.5, "asymmetry": 0.25, "Vzz_axis": "towards a neighbouring O"}, "Mo": {"Vzz_1e21_V_per_m2": 5.65, "asymmetry": 0.13, "isotope": "95Mo", "quadrupole_coupling_size_MHz": 3.01, "highest_NQR_line_MHz": 0.899}, "O1": {"Vzz_1e21_V_per_m2": 2.59, "asymmetry": 0.11, "isotope": "17O", "quadrupole_coupling_size_MHz": 1.6, "highest_NQR_line_MHz": 0.48}, "O2": {"Vzz_1e21_V_per_m2": 2.63, "asymmetry": 0.26, "isotope": "17O", "quadrupole_coupling_size_MHz": 1.63, "highest_NQR_line_MHz": 0.482}, "O3": {"Vzz_1e21_V_per_m2": 3.52, "asymmetry": 0.11, "isotope": "17O", "quadrupole_coupling_size_MHz": 2.18, "highest_NQR_line_MHz": 0.652}, "O4": {"Vzz_1e21_V_per_m2": 1.54, "asymmetry": 0.25, "isotope": "17O", "quadrupole_coupling_size_MHz": 0.956, "highest_NQR_line_MHz": 0.283}, "O5": {"Vzz_1e21_V_per_m2": 2.98, "asymmetry": 0.1, "isotope": "17O", "quadrupole_coupling_size_MHz": 1.84, "highest_NQR_line_MHz": 0.552}, "O6": {"Vzz_1e21_V_per_m2": 3.55, "asymmetry": 0.07, "isotope": "17O", "quadrupole_coupling_size_MHz": 2.2, "highest_NQR_line_MHz": 0.658}}}, "structure": {"cell": {"a": 7.235, "b": 5.591, "c": 13.608, "beta": 104.83}, "sites": [["U", "4e", 0.1661, 0.179, 0.3515], ["Mo", "4e", 0.2896, 0.5882, 0.6046], ["O", "4e", 0.073, 0.0536, 0.7789], ["O", "4e", 0.1308, 0.6732, 0.1071], ["O", "4e", 0.2017, 0.1036, -0.0004], ["O", "4e", 0.2441, 0.5926, 0.9162], ["O", "4e", 0.3001, 0.075, 0.2163], ["O", "4e", 0.4772, 0.1874, 0.8923]], "relaxed_in": "r²SCAN", "starting_structure": "a calculated one from the Materials Project"}, "ground_state": {"method": "r²SCAN", "program": "dft", "energy_above_hull_meV_per_atom": 0, "magnetic_order": "none"}, "run_times": {"this_property": ["r²SCAN single point with electric field gradients (32 atoms, 80 k-points, 800 eV cutoff): 77 s on 16 vCPUs (AMD EPYC)."]}}